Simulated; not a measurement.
{"formula": "BaAg2GeSe2S2", "space_group": "C2", "property": "phonon spectrum", "method": {"name": "harmonic phonons by finite displacements in r²SCAN+rVV10", "program": "Our DFT code for the forces and phonopy 4.13 for the dynamical matrices, with our own scripts for the force constants, their interpolation and the sums", "known_error": "In our tests of r²SCAN, 11 of 136 crystals with a measured structure had an imaginary mode, and in 7 crystals whose lowest mode was at 20i to 73i cm⁻¹, VASP's lay within 9 cm⁻¹ of it. Those tests had phonopy's usual interpolation, and not this one, which hasn't been tested against measurement. It's least sure for the softest sound waves, which it can make too stiff or too soft, above all in layers, chains or molecules."}, "notes": ["The force constants are from frozen waves at 6 distinct wavevectors, on a superlattice that is at least 12 Å across.", "The LO–TO splitting is from Born charges and ε∞ found by perturbation theory in our DFT code with r²SCAN.", "The optical frequencies at Γ are without the shift of the longitudinal modes.", "The zone's boundary is listed only where a wave doubles the cell.", "A negative frequency is an imaginary one.", "Wavevectors q are in the reciprocal axes of the conventional cell.", "The remaining notes are on the crystal's structure and ground state.", "r²SCAN+rVV10 puts Cu's and Ag's filled d levels too high, so such a compound's gap is typically 0.6 to 1.1 eV too narrow, and can close."], "caution": "Some of these results are doubtful; see the notes after them.", "values": {"has_imaginary_modes": true, "most_imaginary_frequency_cm-1": -17, "most_imaginary_at": "Γ", "highest_frequency_cm-1": 402, "optical_frequencies_at_gamma_cm-1": [-17, 40, 42, 51, 78, 79, 97, 110, 118, 126, 138, 150, 154, 161, 182, 240, 241, 250, 278, 375, 383], "highest_longitudinal_frequency_at_gamma_cm-1": 402, "frequencies_at_zone_boundary_cm-1": {"q = (1/2, 1/2, 1/2)": [17, 28, 37, 41, 47, 48, 69, 84, 87, 98, 105, 115, 124, 128, 151, 157, 168, 179, 231, 244, 257, 285, 374, 389], "q = (0, 0, 1/2)": [21, 30, 47, 49, 53, 64, 68, 69, 81, 88, 106, 112, 113, 131, 161, 162, 163, 187, 228, 239, 265, 294, 374, 383], "q = (1, 0, 0)": [23, 38, 40, 40, 66, 71, 71, 75, 80, 104, 106, 110, 113, 136, 144, 158, 173, 177, 226, 247, 263, 290, 376, 392], "q = (1/2, 1/2, 0)": [24, 28, 47, 49, 55, 64, 71, 74, 76, 94, 102, 110, 119, 138, 145, 151, 173, 184, 229, 247, 257, 284, 377, 390], "q = (1, 0, 1/2)": [25, 26, 47, 49, 60, 65, 72, 76, 77, 98, 100, 108, 124, 127, 153, 155, 163, 179, 227, 250, 257, 279, 377, 395]}, "dispersion_cm-1": {"(ζ, 0, 0)": {"ζ = 0": [-17, 0, 0, 0, 40, 42, 52, 78, 79, 103, 110, 123, 126, 138, 150, 154, 161, 199, 240, 241, 250, 286, 375, 394], "ζ = 1/4*": [-12, 18, 18, 28, 42, 44, 55, 77, 78, 102, 112, 117, 129, 136, 145, 156, 163, 197, 236, 245, 252, 286, 375, 393], "ζ = 1/2*": [13, 30, 30, 36, 52, 53, 72, 75, 78, 95, 112, 116, 127, 131, 141, 157, 165, 192, 231, 246, 257, 287, 376, 392], "ζ = 3/4*": [21, 36, 37, 38, 63, 64, 72, 76, 83, 98, 109, 114, 117, 133, 142, 158, 169, 183, 227, 247, 261, 289, 376, 392], "ζ = 1": [23, 38, 40, 40, 66, 71, 71, 75, 80, 104, 106, 110, 113, 136, 144, 158, 173, 177, 226, 247, 263, 290, 376, 392]}, "(0, ζ, 0)": {"ζ = 0": [-16, 0, 0, 0, 39, 42, 51, 78, 79, 97, 118, 122, 128, 138, 151, 154, 165, 182, 240, 246, 257, 278, 383, 388], "ζ = 1/4*": [-7, 21, 26, 41, 46, 51, 54, 74, 79, 96, 109, 118, 122, 137, 152, 152, 170, 182, 237, 245, 259, 279, 384, 385], "ζ = 1/2*": [18, 32, 40, 45, 65, 66, 69, 71, 79, 95, 101, 111, 118, 136, 145, 153, 174, 180, 231, 244, 262, 283, 380, 387], "ζ = 3/4*": [27, 27, 40, 53, 56, 70, 75, 76, 77, 100, 105, 115, 126, 128, 141, 155, 174, 178, 227, 245, 264, 287, 377, 390], "ζ = 1": [23, 38, 40, 40, 66, 71, 71, 75, 80, 104, 106, 110, 113, 136, 144, 158, 173, 177, 226, 247, 263, 290, 376, 392]}, "(0, 0, ζ)": {"ζ = 0": [-17, 0, 0, 0, 40, 42, 51, 79, 79, 106, 110, 120, 126, 138, 150, 156, 161, 193, 241, 247, 250, 293, 375, 384], "ζ = 1/8*": [-14, 13, 17, 28, 40, 44, 53, 77, 78, 104, 112, 116, 127, 132, 154, 157, 161, 192, 240, 243, 253, 293, 375, 384], "ζ = 1/4*": [7, 25, 31, 41, 48, 52, 59, 73, 78, 100, 108, 114, 122, 130, 157, 159, 162, 191, 235, 241, 258, 294, 374, 384], "ζ = 3/8*": [18, 30, 40, 48, 55, 57, 64, 74, 82, 89, 105, 114, 115, 130, 160, 161, 163, 188, 230, 240, 263, 294, 374, 383], "ζ = 1/2": [21, 30, 47, 49, 53, 64, 68, 69, 81, 88, 106, 112, 113, 131, 161, 162, 163, 187, 228, 239, 265, 294, 374, 383]}}, "density_of_states": {"bin_width_cm-1": 25, "percent_of_modes": [4, 13, 15, 9, 13, 7, 10, 4, 0, 7, 5, 4, 0, 0, 1, 7, 0], "percent_imaginary": 0.3}, "mean_frequency_cm-1": null, "zero_point_energy_meV_per_atom": null, "vibrational_entropy_J_per_K_mol_atoms": null, "isochoric_heat_capacity_J_per_K_mol_atoms": null}, "structure": {"cell": {"a": 10.665, "b": 6.97, "c": 6.965, "beta": 130.15}, "sites": [["Ag", "4c", 0.2494, 0, 0.2636], ["Ba", "2a", 0, 0.5124, 0], ["Ge", "2b", 0, 0.9894, 0.5], ["Se", "4c", 0.1561, 0.1923, 0.8527], ["S", "4c", 0.1586, 0.8083, 0.4717]], "relaxed_in": "r²SCAN+rVV10", "starting_structure": "a calculated one from the Open Quantum Materials Database"}, "ground_state": {"method": "r²SCAN+rVV10", "program": "our DFT code", "energy_above_hull_meV_per_atom": 7, "magnetic_order": "none"}, "notes_on_the_results": {"notes": ["For the interpolation, each force constant, apart from the dipoles' part, which is summed by Ewald's method, is shared among its pair's periodic images, with weights that fall as the seventh power of their distance, and the shares are then adjusted to meet Born and Huang's conditions of rotational invariance and zero stress. That leaves the modes at the superlattice's own wavevectors as they were calculated.", "There are imaginary modes at 1 of the 6 wavevectors that were calculated. The lowest calculated mode is 17i cm⁻¹ at Γ. It has 99% of its kinetic energy on Ag. Ag moves furthest. So the crystal would probably distort at 0 K, unless zero-point motion prevents it. Heat can make such a structure stable, which harmonic phonons can't show.", "The sums over the modes don't count as values, since they need every mode to be real. With every imaginary mode, which is 0.3% of all, taken as a real one of the same size, the sums over the zone give a mean frequency of 145 cm⁻¹, a zero-point energy of 26.9 meV per atom, and at 298 K an entropy of 41.6 and a heat capacity of 23.6 J/(K·mol of atoms). The lowest gap in the spectrum runs from 200 to 222 cm⁻¹.", "The dispersion's lines are in the reciprocal axes of the conventional cell, and run from Γ up to the wave that doubles the primitive cell. A point with * is interpolated, which is least sure for the lowest branches, and can make a real mode imaginary, or an imaginary one real. At ζ = 0 the longitudinal modes have their shift for that direction."]}, "run_times": {"this_property": ["Our DFT code, r²SCAN+rVV10 single point, 114 runs: from 8 s (8 atoms, 288 k-points) to 66 s (16 atoms, 144 k-points) on 16 vCPUs, summing to 62 min.", "Our DFT code, r²SCAN DFPT permittivity and Born charges with their ground state (8 atoms, 5×5×5 k-mesh, further k-points of its own for the field's response): 52 s on 16 vCPUs (Intel Xeon).", "phonopy, phonon spectrum and thermal properties from given force constants (8 atoms): 3 s on 4 vCPUs (AMD EPYC).", "phonopy, phonon spectrum and thermal properties from given force constants (8 atoms): 23 s on 1 vCPU (Intel Xeon).", "phonopy, phonon density of states from given force constants (8 atoms): 9 s on 1 vCPU (Intel Xeon).", "phonopy, phonon dispersion from given force constants (8 atoms): 1 s on 1 vCPU (Intel Xeon).", "Together these used 17 vCPU-hours."]}}